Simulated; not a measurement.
{"material": "amorphous Ta₂O₅", "defect": "F in place of O", "method": "These results are calculated by density functional theory, in the hybrid HSE06 unless a key names another functional. The film is modelled by 6 periodic cells, with no surface, which were chosen from 8 for a low energy and a wide gap. First the learned potential PET-MAD-S 1.6 quenched them from the melt at about 70 K/ps, with springs to keep hot anions from pairing. r²SCAN then aged each by keeping whichever of over 100 local disturbances lowered it, and r²SCAN+rVV10 relaxed it to zero stress. Plain r²SCAN then relaxed its atoms once more. Each site is a random O atom of a cell. The film only relaxes about the defect, and isn't melted or annealed with it, so an impurity that was there during growth may be bonded otherwise. Our plane-wave PAW DFT code relaxed each charge at fixed volume and spin, first in r²SCAN (500 eV) from distorted starts and from the neighbouring charges' structures, and then in HSE06 (450 eV) from the best of those, at Γ. Spin–orbit coupling and zero-point motion are left out. Charged cells have Kumagai and Oba's correction, and vertical levels that of Gake et al., both in our own code, with the film's dielectric constants from perturbation theory in r²SCAN, at Γ in one to three of its cells.", "known_error": "In our tests, mostly on vacancies, H and main-group guests in oxides and nitrides, a site's thermodynamic level in HSE06 moved by 0.05 eV in VASP at the same structures (root mean square), by 0.2 in a cell four times as large, and by 0.2 with 60% more starts, which moved a mean of six sites by 0.1. Most hardly moved, and a few by 1 eV or more. Those starts moved HSE06's vertical levels by 0.4 eV, and formation energies in both HSE06 and r²SCAN by 0.2, apart from two sites in Si₃N₄. Where we compared them, HSE06's gaps of such cells lay from about 1.5 eV under measured ones (SiO₂ and AlN) to about 1 over (Nb₂O₅), so whether a level near an edge is in a real film's gap isn't settled.", "check_against_measurements": "In HSE06, eleven vertical levels in amorphous oxides were 0.9 eV from measured absorption, photoemission and detrapping energies (root mean square), which misses our bar of 0.6, though an absorption also has the attraction that these leave out. The error in a change was 1.2 eV, against 2.1 for predicting none. HSE06's thermodynamic levels in two silicate glasses failed against redox potentials in melts: under 80% of pairs were in order, and changes were worse than predicting none. A melt compensates each charge and these cells don't, and the errors follow the defect's charge, by about 1 eV for each unit.", "definitions": "A level is the Fermi level at which two relaxed charges are equal in energy, whatever barrier lies between them. A vertical level keeps the atoms of its first charge, and has no attraction between electron and hole. Each method's edges are its own highest filled and lowest empty levels of the same cell with nothing added. They can be tail states, and they and the film's own traps can lie on the miscoordinated atoms that a fast quench leaves. U is the level at which a charge gains an electron less that at which it loses one. It is given only at sites where every carrier is on or beside the defect, so its mean needn't be the difference of the mean levels. A carrier counts as spread if under about half of it lies in a sphere of 15 atoms' volume. So small a cell can't hold a shallow, hydrogen-like state. A state with no unpaired electron is spin-restricted. Each method has its own state of each charge, which is the lowest that it found, except that one with a spread carrier has to be 0.7 eV lower to count, and one with a carrier trapped elsewhere 0.5 eV. Charges that weren't tried can be lower, as the film itself can trap further carriers. A bond is any contact within 0.45 Å of the covalent radii's sum that no third atom bridges at over 80°. Formation energies have the Fermi level at the method's own valence edge, and exchange atoms with F₂ molecules and O₂ molecules. They leave out what the glass itself gained, where undoing the defect shows a gain. An atom's spin or share is that in its Voronoi cell.", "charges_tried": ["+1", "0", "−1"], "site": "5 of 6", "place_angstrom": [10.64, 8.9, 6.71], "bonds_of_the_O_that_was_there_in_r2scan": "Ta at 1.91, Ta at 1.96, Ta at 2.75 Å", "the_host_cells_atoms_by_number_of_bonds_in_r2scan": {"O": {"2": 46, "3": 28, "4": 1}, "Ta": {"5": 4, "6": 22, "7": 4}}, "structure_before_relaxing_made_from_the_r2scan_host": {"lattice_angstrom": [[11.188, -0.169, 0.145], [-0.169, 11.082, -0.002], [0.145, -0.003, 11.201]], "positions_angstrom": {"O1": [6.1, 0.51, 3.44], "O2": [3.11, 2.19, 7.35], "O3": [4.38, 4.87, 0.02], "O4": [6.13, 5.09, 5.58], "O5": [0.82, 10.47, 2.0], "O6": [4.6, 9.61, 4.82], "O7": [9.09, 10.78, 1.97], "O8": [0.57, 0.98, 8.39], "O9": [0.73, 4.13, 7.54], "O10": [9.71, 7.68, 3.4], "O11": [3.5, 2.63, 1.59], "O12": [9.59, 8.35, 9.29], "O13": [4.01, 9.97, 1.25], "O14": [8.76, 10.92, 9.41], "O15": [4.6, 9.09, 10.07], "O16": [3.33, 5.51, 2.93], "O17": [3.1, 0.1, 9.02], "O18": [5.71, 1.5, 1.23], "O19": [4.59, 2.23, 10.13], "O20": [6.05, 4.83, 8.09], "O21": [6.39, 0.8, 9.21], "O22": [9.71, 0.14, 6.88], "O23": [9.81, 6.3, 5.38], "O24": [10.11, 3.0, 6.06], "O25": [3.86, 6.84, 5.2], "O26": [0.37, 4.98, 4.87], "O27": [10.15, 3.55, 3.37], "O28": [6.95, 10.17, 12.5], "O29": [2.79, 3.98, 9.33], "O30": [-0.03, 6.55, 7.56], "O31": [8.14, 2.35, 8.05], "O32": [9.14, 8.61, 0.85], "O33": [0.93, 9.66, 8.52], "O34": [7.57, 3.11, 5.21], "O35": [7.09, 9.66, 7.77], "O36": [0.01, 6.6, 10.35], "O37": [0.49, 1.55, 3.14], "O38": [0.89, 6.17, 2.88], "O39": [8.79, 1.08, 3.94], "O40": [1.52, 7.44, 5.15], "O41": [5.89, 5.18, 2.36], "O42": [2.36, 9.25, 3.44], "O43": [8.45, 7.59, 7.0], "O44": [1.82, 1.86, 10.88], "O45": [2.09, 7.64, 9.39], "O46": [1.74, 10.23, 5.74], "O47": [2.69, 7.3, 1.06], "O48": [7.92, 6.28, 9.79], "O49": [4.79, 10.83, 7.16], "O50": [7.19, 0.45, 6.14], "O51": [6.9, 3.79, 10.48], "O52": [0.43, 8.21, 1.3], "O53": [1.65, 4.66, 0.56], "O54": [2.71, 4.32, 5.5], "O55": [5.72, 6.98, 11.16], "O56": [10.16, 5.57, 1.59], "O57": [7.99, 1.14, 0.3], "O58": [3.09, 0.8, 3.71], "O59": [7.5, 2.82, 2.52], "O60": [0.53, 1.07, 5.44], "O61": [8.24, 5.35, 3.58], "O62": [7.25, 9.03, 10.39], "O63": [5.06, 3.07, 3.88], "O64": [3.33, 8.65, 7.23], "O65": [7.87, 9.23, 5.02], "O66": [10.68, -0.37, -0.19], "O67": [5.18, 7.85, 2.11], "O68": [5.91, 7.12, 8.54], "O69": [3.61, 5.64, 7.52], "O70": [5.64, 2.48, 7.24], "O71": [10.62, 9.77, 4.23], "O72": [2.04, 9.85, 10.88], "O73": [8.71, 4.79, 7.34], "O74": [5.92, 7.94, 6.22], "Ta75": [8.67, 10.23, 11.2], "Ta76": [4.54, 1.67, 2.87], "Ta77": [6.48, 2.0, 10.72], "Ta78": [6.83, 4.14, 3.71], "Ta79": [2.9, 3.38, -0.1], "Ta80": [3.0, 8.69, 5.35], "Ta81": [2.57, 3.99, 7.44], "Ta82": [1.21, 0.3, 10.06], "Ta83": [7.77, 7.99, 8.67], "Ta84": [10.18, 5.46, 3.55], "Ta85": [0.65, 6.26, 0.85], "Ta86": [8.11, 0.46, 7.83], "Ta87": [3.06, 9.19, 9.05], "Ta88": [5.53, 8.94, 0.55], "Ta89": [11.35, 10.69, 7.07], "Ta90": [5.21, 6.3, 6.72], "Ta91": [6.24, 5.57, 9.9], "Ta92": [4.51, 6.12, 1.58], "Ta93": [7.18, 3.6, 6.96], "Ta94": [10.26, 9.18, 2.29], "Ta95": [4.57, 1.22, 8.19], "Ta96": [10.3, 2.02, 4.45], "Ta97": [7.61, 0.88, 2.38], "Ta98": [10.47, 4.8, 6.7], "Ta99": [0.14, 7.77, 8.89], "Ta100": [9.44, 8.26, 5.37], "Ta101": [1.36, 0.01, 3.9], "Ta102": [2.2, 5.79, 4.43], "Ta103": [6.16, 9.85, 5.91], "Ta104": [2.3, 9.15, 1.49], "F105": [10.64, 8.9, 6.71]}}, "gap_in_hse06_ev": 4.89, "gap_in_r2scan_ev": 3.77, "levels": [{"charges": "+1/0", "above_valence_edge_in_hse06_ev": 4.48, "below_conduction_edge_in_hse06_ev": 0.41, "above_valence_edge_in_r2scan_ev": 3.58, "notes_on_hse06": ["Here the spin changes on the atoms beside the F, and hardly on the F itself."]}, {"charges": "0/−1", "above_valence_edge_in_hse06_ev": 4.43, "below_conduction_edge_in_hse06_ev": 0.46, "above_valence_edge_in_r2scan_ev": 3.65, "notes_on_hse06": ["Here a carrier lies mainly on the film's atoms beyond the defect's first neighbours at charge −1, in a trap that the film has anyway or that the defect made."]}, {"charges": "+1/−1", "above_valence_edge_in_hse06_ev": 4.46, "below_conduction_edge_in_hse06_ev": 0.43, "above_valence_edge_in_r2scan_ev": 3.62, "notes_on_hse06": ["Here a carrier lies mainly on the film's atoms beyond the defect's first neighbours at charge −1, in a trap that the film has anyway or that the defect made."]}], "vertical_levels": [{"from_charge": "0", "to_charge": "+1", "above_valence_edge_in_hse06_ev": 3.56, "below_conduction_edge_in_hse06_ev": 1.33}], "states_in_hse06": [{"charge": "+1", "unpaired_electrons": 0, "lowest_of_the_charges_tried_at_fermi_levels": "below 4.46 eV", "formation_energy_in_hse06_ev": -3.65, "formation_energy_in_r2scan_ev": -2.87, "correction_included_in_hse06_ev": 0.06, "bonds_of_the_added_F": "Ta at 2.02, Ta at 2.12 Å", "unpaired_electrons_tried_in_either_method": [0], "starts": {"HSE06": 1, "r²SCAN": 7}, "largest_force_ev_per_angstrom": 0.022, "relaxed_positions_of_atoms_that_moved_over_0.15_angstrom": {"O22": [9.72, -0.19, 7.0], "F105": [10.79, 8.78, 6.62]}}, {"charge": "0", "unpaired_electrons": 1, "carriers": "on or beside the defect", "formation_energy_in_hse06_ev": 0.83, "formation_energy_in_r2scan_ev": 0.71, "bonds_of_the_added_F": "Ta at 2.00, Ta at 2.17 Å", "atoms_with_most_spin": [{"atom": "Ta89", "spin": 0.64, "from_the_added_atom_angstrom": 2.2, "bonds": "O at 1.87, O at 1.94, O at 2.02, O at 2.09, O at 2.14, F at 2.17 Å"}], "unpaired_electrons_tried_in_either_method": [1], "starts": {"HSE06": 3, "r²SCAN": 9}, "largest_force_ev_per_angstrom": 0.042, "relaxed_positions_of_atoms_that_moved_over_0.15_angstrom": {"O8": [0.65, 1.1, 8.46], "O22": [9.73, -0.02, 6.93], "O43": [8.55, 7.71, 6.97], "Ta89": [11.46, 10.81, 7.19], "F105": [10.78, 8.84, 6.58]}}, {"charge": "−1", "unpaired_electrons": 0, "carriers": "some trapped elsewhere in the film", "lowest_of_the_charges_tried_at_fermi_levels": "above 4.46 eV", "formation_energy_in_hse06_ev": 5.26, "formation_energy_in_r2scan_ev": 4.37, "correction_included_in_hse06_ev": 0.05, "bonds_of_the_added_F": "Ta at 2.10, Ta at 2.11 Å", "trapped_pairs": [{"what": "a pair of electrons", "mainly_on": [{"atom": "Ta94", "share": 0.26, "from_the_added_atom_angstrom": 4.3, "bonds": "O at 1.94, O at 1.99, O at 2.02, O at 2.08, O at 2.09, O at 2.11 Å"}, {"atom": "Ta100", "share": 0.26, "from_the_added_atom_angstrom": 2.1, "bonds": "O at 1.90, O at 1.98, O at 2.03, F at 2.11, O at 2.11, O at 2.22 Å"}]}], "other_minima": [{"uncorrected_energy_over_this_in_hse06_ev": 0.0, "unpaired_electrons": 2, "carriers": "some away from the defect"}, {"uncorrected_energy_over_this_in_hse06_ev": 0.2, "unpaired_electrons": 2}], "unpaired_electrons_tried_in_either_method": [0, 2], "starts": {"HSE06": 5, "r²SCAN": 15}, "largest_force_ev_per_angstrom": 0.034, "relaxed_positions_of_atoms_that_moved_over_0.15_angstrom": {"O10": [9.82, 7.47, 3.31], "O22": [9.71, -0.12, 6.95], "O65": [7.73, 9.21, 4.94], "O71": [10.72, 9.72, 4.34], "Ta100": [9.41, 8.33, 5.04], "F105": [10.72, 8.79, 6.62]}}]}